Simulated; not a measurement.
{"formula": "Cs2PbCdF6", "space_group": "Fm-3m", "property": "effective masses", "method": {"name": "r²SCAN without spin–orbit coupling or phonons, as the bare bands' conductivity masses, averaged over each edge's carriers at 300 K", "program": "The DFT code and BoltzTraP2 26.3.1", "known_error": "Without spin–orbit coupling, masses in compounds of Tl, Pb, Bi, Po or At can be far off, and in our tests on two lead chalcogenides were about four times the measured ones or more."}, "notes": ["The distance to the next band is the least at one k-point, among the states within 0.1 eV of the edge.", "Spin–orbit coupling on its heavy atoms can change the masses markedly.", "The remaining notes are on the crystal's structure and ground state.", "Without spin–orbit coupling, the gap in r²SCAN of a halide of Tl or Pb is typically about 10% too narrow.", "With spin–orbit coupling a gap in r²SCAN is usually too narrow, so it needn't be nearer the real one than the gap without."], "structure": {"cell": {"a": 9.299}, "sites": [["Cs", "8c", 0.25, 0.25, 0.25], ["Pb", "4a", 0, 0, 0], ["Cd", "4b", 0.5, 0.5, 0.5], ["F", "24e", 0.2604, 0, 0]], "relaxed_in": "r²SCAN", "starting_structure": "a calculated one from the Alexandria database"}, "values": {"electron_mass_mₑ": 0.77, "electron_density_of_states_mass_mₑ": 2.1, "effective_density_of_conduction_states_at_300_K_per_cm3": 7.5e+19, "conduction_bottom_at": "L", "distance_to_the_next_conduction_band_eV": 1.28, "hole_mass_mₑ": 0.94, "hole_density_of_states_mass_mₑ": 2.5, "effective_density_of_valence_states_at_300_K_per_cm3": 9.8e+19, "valence_top_at": "X", "distance_to_the_next_valence_band_eV": 1.64}, "ground_state": {"method": "r²SCAN", "program": "dft", "energy_above_hull_meV_per_atom": 1, "magnetic_order": "none"}, "run_times": {"this_property": ["r²SCAN single point with band energies (10 atoms, 4×4×4 k-mesh, bands at 20 k-points): 9 s on 4 vCPUs (Intel Xeon).", "r²SCAN single point with band energies, 4 runs (10 atoms, 4×4×4 k-mesh): from 8 s (bands at 123 k-points) to 12 s (bands at 320 k-points) on 16 vCPUs (AMD EPYC), summing to 37 s.", "BoltzTraP2, band interpolation and Boltzmann transport (10 atoms, 2 bands, 313 irreducible k-points): 5 s on 4 vCPUs (Intel Xeon).", "Together these used 11 vCPU-minutes."]}}